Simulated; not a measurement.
{"formula": "KAsOF4", "space_group": "P2_1/c", "property": "phonon spectrum", "method": {"name": "harmonic phonons by finite displacements in r²SCAN", "program": "The DFT code for the forces and phonopy 4.13 for the interpolation, with our own scripts for the force constants and sums", "known_error": "In our tests of r²SCAN on insulators without moments, the highest optical frequency at Γ, without any longitudinal shift, was typically 1.3% from the measured one (91 crystals) and the entropy at 298 K 1.2% (62), with nine in ten within about 6 and 4%, but one soft polar mode was 30% too low."}, "notes": ["The force constants are from frozen waves at 8 distinct wavevectors, on a superlattice that is at least 10 Å across.", "The LO–TO splitting is from Born charges and ε∞ found by perturbation theory with r²SCAN.", "The sums over the modes are given whether or not the crystal survives to each temperature, and leave out anharmonicity and thermal expansion.", "An instability between the calculated wavevectors could be missed, as could a weak one to a uniform strain.", "The Debye temperature is that of a Debye spectrum with the same mean frequency, and can lie far from the usual one, which rests on the sound waves.", "The dispersion's lines are in the reciprocal axes of the conventional cell, and run from Γ up to the wave that doubles the primitive cell. A point with * is interpolated, which is least sure for the lowest branches, and can make a real mode imaginary. At ζ = 0 the longitudinal modes have their shift for that direction.", "Wavevectors q are in the reciprocal axes of the conventional cell.", "The remaining notes are on the crystal's structure and ground state.", "The gap of a halide in r²SCAN is typically 25 to 35% too narrow, by our tests."], "values": {"has_imaginary_modes": false, "highest_frequency_cm-1": 764, "optical_frequencies_at_gamma_cm-1": [29, 34, 46, 47, 57, 60, 68, 73, 75, 99, 103, 105, 105, 113, 115, 115, 116, 120, 124, 126, 130, 132, 137, 142, 149, 174, 176, 188, 190, 242, 243, 248, 249, 267, 268, 281, 282, 290, 291, 299, 300, 311, 311, 342, 343, 363, 380, 389, 389, 390, 390, 395, 396, 445, 448, 456, 460, 510, 516, 529, 537, 556, 563, 579, 585, 616, 619, 619, 623, 627, 643, 645, 660, 675, 675, 678, 679, 698, 737, 763, 763], "frequencies_at_zone_boundary_cm-1": {"q = (0, 0, 1/2)": [19, 19, 23, 23, 46, 46, 49, 49, 60, 60, 72, 72, 102, 102, 105, 105, 112, 112, 118, 118, 122, 122, 126, 126, 140, 140, 157, 157, 175, 175, 189, 189, 243, 243, 248, 248, 268, 268, 282, 282, 290, 290, 300, 300, 311, 311, 343, 343, 381, 381, 389, 389, 392, 392, 400, 400, 447, 447, 460, 460, 512, 512, 534, 534, 559, 559, 583, 583, 617, 617, 622, 622, 644, 644, 660, 660, 675, 675, 678, 678, 738, 738, 763, 763], "q = (1/2, 1/2, 0)": [34, 34, 47, 47, 54, 54, 56, 56, 65, 65, 74, 74, 103, 103, 110, 110, 113, 113, 117, 117, 123, 123, 130, 130, 134, 134, 147, 147, 175, 175, 188, 188, 243, 243, 248, 248, 264, 264, 281, 281, 291, 291, 300, 300, 321, 321, 344, 344, 368, 368, 381, 381, 392, 392, 394, 394, 445, 445, 463, 463, 518, 518, 546, 546, 571, 571, 587, 587, 616, 616, 622, 622, 636, 636, 646, 646, 672, 672, 693, 693, 709, 709, 761, 761], "q = (1/2, 1/2, 1/2)": [36, 36, 42, 42, 54, 54, 62, 62, 64, 64, 71, 71, 106, 106, 108, 108, 113, 113, 120, 120, 123, 123, 130, 130, 132, 132, 148, 148, 175, 175, 188, 188, 243, 243, 248, 248, 264, 264, 281, 281, 291, 291, 300, 300, 321, 321, 344, 344, 368, 368, 381, 381, 393, 393, 393, 393, 445, 445, 463, 463, 519, 519, 544, 544, 574, 574, 585, 585, 616, 616, 621, 621, 638, 638, 644, 644, 672, 672, 693, 693, 709, 709, 761, 761], "q = (1/2, 0, 0)": [38, 46, 46, 50, 52, 56, 60, 65, 66, 70, 76, 76, 87, 97, 107, 108, 110, 113, 113, 120, 121, 122, 134, 141, 143, 144, 144, 144, 175, 176, 187, 188, 243, 243, 248, 248, 264, 266, 280, 282, 289, 290, 302, 303, 315, 315, 341, 342, 365, 378, 387, 388, 389, 390, 393, 394, 441, 443, 459, 460, 516, 517, 531, 538, 569, 582, 583, 587, 611, 616, 621, 624, 632, 634, 643, 647, 669, 671, 690, 695, 724, 726, 761, 761], "q = (0, 1/2, 0)": [45, 45, 52, 52, 57, 57, 59, 59, 67, 67, 67, 67, 92, 92, 106, 106, 108, 108, 118, 118, 129, 129, 130, 130, 146, 146, 151, 151, 176, 176, 190, 190, 244, 244, 248, 248, 264, 264, 281, 281, 291, 291, 297, 297, 316, 316, 346, 346, 372, 372, 384, 384, 392, 392, 395, 395, 447, 447, 463, 463, 519, 519, 539, 539, 567, 567, 583, 583, 608, 608, 632, 632, 640, 640, 645, 645, 677, 677, 702, 702, 709, 709, 764, 764], "q = (0, 1/2, 1/2)": [45, 45, 51, 51, 58, 58, 58, 58, 63, 63, 74, 74, 90, 90, 106, 106, 108, 108, 118, 118, 128, 128, 137, 137, 143, 143, 149, 149, 176, 176, 190, 190, 244, 244, 248, 248, 264, 264, 281, 281, 291, 291, 297, 297, 316, 316, 346, 346, 372, 372, 383, 383, 393, 393, 394, 394, 447, 447, 463, 463, 519, 519, 539, 539, 569, 569, 582, 582, 611, 611, 626, 626, 643, 643, 644, 644, 678, 678, 696, 696, 714, 714, 764, 764], "q = (1/2, 0, 1/2)": [46, 46, 49, 49, 55, 55, 60, 60, 66, 66, 74, 74, 91, 91, 108, 108, 112, 112, 120, 120, 124, 124, 129, 129, 143, 143, 148, 148, 176, 176, 187, 187, 243, 243, 248, 248, 265, 265, 281, 281, 289, 289, 302, 302, 315, 315, 342, 342, 371, 371, 388, 388, 389, 389, 393, 393, 442, 442, 460, 460, 517, 517, 534, 534, 574, 574, 586, 586, 612, 612, 625, 625, 632, 632, 646, 646, 670, 670, 694, 694, 724, 724, 761, 761]}, "dispersion_cm-1": {"(ζ, 0, 0)": {"ζ = 0": [0, 0, 0, 29, 34, 46, 47, 57, 60, 68, 73, 75, 99, 105, 105, 105, 113, 115, 115, 120, 124, 126, 130, 131, 134, 142, 149, 155, 175, 176, 188, 190, 242, 243, 248, 249, 267, 268, 281, 282, 290, 291, 299, 300, 311, 319, 343, 343, 363, 380, 389, 389, 391, 395, 395, 396, 445, 448, 460, 462, 510, 516, 529, 537, 556, 563, 579, 587, 616, 619, 623, 626, 638, 643, 645, 660, 675, 675, 678, 697, 724, 737, 763, 763], "ζ = 1/4*": [23, 32, 37, 42, 45, 48, 54, 61, 65, 68, 70, 72, 96, 98, 107, 107, 113, 113, 116, 121, 125, 126, 128, 136, 139, 142, 146, 151, 175, 176, 188, 189, 242, 243, 248, 248, 265, 267, 280, 281, 290, 290, 300, 302, 314, 317, 342, 342, 364, 381, 389, 389, 390, 391, 394, 394, 443, 444, 460, 461, 513, 516, 535, 535, 562, 574, 581, 586, 613, 615, 623, 625, 636, 643, 643, 653, 671, 673, 691, 696, 723, 725, 762, 762], "ζ = 1/2": [38, 46, 46, 50, 52, 56, 60, 65, 66, 70, 76, 76, 87, 97, 107, 108, 110, 113, 113, 120, 121, 122, 134, 141, 143, 144, 144, 144, 175, 176, 187, 188, 243, 243, 248, 248, 264, 266, 280, 282, 289, 290, 302, 303, 315, 315, 341, 342, 365, 378, 387, 388, 389, 390, 393, 394, 441, 443, 459, 460, 516, 517, 531, 538, 569, 582, 583, 587, 611, 616, 621, 624, 632, 634, 643, 647, 669, 671, 690, 695, 724, 726, 761, 761]}, "(0, ζ, 0)": {"ζ = 0": [0, 0, 0, 29, 34, 46, 47, 57, 60, 68, 74, 75, 101, 103, 105, 105, 113, 115, 116, 120, 124, 125, 130, 132, 137, 140, 149, 150, 174, 178, 188, 190, 242, 243, 248, 249, 267, 268, 281, 282, 290, 291, 299, 300, 311, 314, 342, 343, 363, 389, 389, 391, 391, 395, 395, 399, 445, 448, 456, 466, 510, 516, 529, 537, 556, 563, 580, 585, 619, 619, 623, 627, 643, 645, 650, 660, 675, 675, 679, 698, 712, 741, 763, 763], "ζ = 1/4*": [22, 34, 39, 40, 46, 54, 54, 59, 64, 64, 67, 76, 95, 97, 107, 109, 110, 114, 118, 118, 124, 126, 130, 132, 142, 144, 149, 150, 175, 178, 189, 190, 242, 244, 248, 248, 266, 267, 281, 281, 291, 291, 297, 298, 314, 316, 344, 344, 365, 383, 385, 387, 392, 394, 394, 397, 446, 447, 460, 464, 514, 519, 535, 539, 560, 564, 580, 585, 609, 615, 624, 637, 642, 645, 646, 652, 675, 677, 692, 699, 711, 724, 763, 764], "ζ = 1/2": [45, 45, 52, 52, 57, 57, 59, 59, 67, 67, 67, 67, 92, 92, 106, 106, 108, 108, 118, 118, 129, 129, 130, 130, 146, 146, 151, 151, 176, 176, 190, 190, 244, 244, 248, 248, 264, 264, 281, 281, 291, 291, 297, 297, 316, 316, 346, 346, 372, 372, 384, 384, 392, 392, 395, 395, 447, 447, 463, 463, 519, 519, 539, 539, 567, 567, 583, 583, 608, 608, 632, 632, 640, 640, 645, 645, 677, 677, 702, 702, 709, 709, 764, 764]}, "(0, 0, ζ)": {"ζ = 0": [0, 0, 0, 29, 34, 46, 47, 57, 60, 68, 73, 75, 99, 104, 105, 105, 113, 115, 115, 117, 120, 125, 126, 130, 135, 142, 149, 162, 174, 176, 188, 190, 242, 243, 248, 249, 267, 269, 281, 282, 290, 291, 299, 300, 311, 311, 343, 343, 380, 383, 389, 389, 391, 395, 396, 403, 445, 448, 460, 460, 510, 516, 529, 537, 556, 563, 579, 586, 616, 619, 621, 623, 643, 645, 659, 660, 675, 675, 678, 679, 737, 738, 763, 763], "ζ = 1/4*": [10, 12, 25, 27, 31, 47, 47, 57, 60, 67, 69, 74, 100, 103, 105, 105, 112, 114, 117, 118, 120, 125, 126, 127, 137, 142, 152, 160, 174, 175, 188, 190, 242, 243, 248, 249, 267, 268, 281, 282, 290, 291, 299, 300, 311, 311, 343, 343, 381, 382, 389, 389, 391, 394, 398, 402, 446, 447, 460, 460, 511, 515, 531, 536, 557, 562, 580, 585, 617, 618, 621, 623, 643, 644, 659, 660, 675, 675, 678, 679, 737, 738, 763, 763], "ζ = 1/2": [19, 19, 23, 23, 46, 46, 49, 49, 60, 60, 72, 72, 102, 102, 105, 105, 112, 112, 118, 118, 122, 122, 126, 126, 140, 140, 157, 157, 175, 175, 189, 189, 243, 243, 248, 248, 268, 268, 282, 282, 290, 290, 300, 300, 311, 311, 343, 343, 381, 381, 389, 389, 392, 392, 400, 400, 447, 447, 460, 460, 512, 512, 534, 534, 559, 559, 583, 583, 617, 617, 622, 622, 644, 644, 660, 660, 675, 675, 678, 678, 738, 738, 763, 763]}}, "density_of_states": {"bin_width_cm-1": 40, "percent_of_modes": [2, 12, 9, 10, 5, 0, 7, 9, 3, 10, 0, 5, 2, 3, 5, 6, 6, 4, 1, 2]}, "mean_frequency_cm-1": 333, "mean_frequency_by_element_cm-1": {"K": 117, "As": 337, "O": 530, "F": 337}, "debye_temperature_of_the_mean_frequency_K": 639, "widest_gap_cm-1": 52, "branch_groups": [{"branches": 12, "range_cm-1": [0, 79], "kinetic_energy_percent": {"F": 55, "As": 28, "K": 10}}, {"branches": 16, "range_cm-1": [87, 162], "kinetic_energy_percent": {"K": 66, "F": 28}}, {"branches": 2, "range_cm-1": [174, 178], "kinetic_energy_percent": {"F": 95}}, {"branches": 2, "range_cm-1": [187, 190], "kinetic_energy_percent": {"F": 87, "As": 12}}, {"branches": 4, "range_cm-1": [242, 249], "kinetic_energy_percent": {"F": 73, "As": 25}}, {"branches": 2, "range_cm-1": [264, 269], "kinetic_energy_percent": {"F": 98}}, {"branches": 2, "range_cm-1": [280, 282], "kinetic_energy_percent": {"F": 91}}, {"branches": 4, "range_cm-1": [289, 303], "kinetic_energy_percent": {"F": 60, "As": 20, "O": 20}}, {"branches": 2, "range_cm-1": [311, 321], "kinetic_energy_percent": {"F": 69, "As": 18, "O": 12}}, {"branches": 2, "range_cm-1": [341, 346], "kinetic_energy_percent": {"F": 99}}, {"branches": 8, "range_cm-1": [363, 403], "kinetic_energy_percent": {"F": 73, "As": 14, "O": 13}}, {"branches": 2, "range_cm-1": [441, 448], "kinetic_energy_percent": {"F": 56, "As": 42}}, {"branches": 2, "range_cm-1": [456, 466], "kinetic_energy_percent": {"O": 69, "F": 19, "As": 12}}, {"branches": 2, "range_cm-1": [510, 520], "kinetic_energy_percent": {"F": 93}}, {"branches": 2, "range_cm-1": [529, 546], "kinetic_energy_percent": {"F": 91}}, {"branches": 4, "range_cm-1": [556, 590], "kinetic_energy_percent": {"F": 68, "O": 25}}, {"branches": 8, "range_cm-1": [608, 663], "kinetic_energy_percent": {"F": 63, "As": 20, "O": 16}}, {"branches": 6, "range_cm-1": [669, 745], "kinetic_energy_percent": {"O": 48, "F": 31, "As": 21}}, {"branches": 2, "range_cm-1": [761, 764], "kinetic_energy_percent": {"O": 90}}], "zero_point_energy_meV_per_atom": 61.9, "vibrational_free_energy_meV_per_atom": {"50 K": 61, "100 K": 58, "200 K": 45, "298 K": 24, "600 K": -77, "1000 K": -266}, "vibrational_entropy_J_per_K_mol_atoms": {"50 K": 3.2, "100 K": 8.2, "200 K": 17.0, "298 K": 24.0, "600 K": 39.1, "1000 K": 51.3}, "isochoric_heat_capacity_J_per_K_mol_atoms": {"50 K": 5.1, "100 K": 9.6, "200 K": 15.8, "298 K": 19.4, "600 K": 23.2, "1000 K": 24.3}, "isochoric_specific_heat_at_298_K_J_per_g_K": 0.66, "mean_on_site_force_constant_N_per_m": {"K": 35, "As": 750, "O": 309, "F": 170}, "rms_displacement_along_one_axis_at_298_K_Å": {"K": 0.155, "As": 0.125, "O": 0.142, "F": 0.17}, "rms_displacement_along_one_axis_at_0_K_Å": {"K": 0.065, "As": 0.042, "O": 0.06, "F": 0.071}, "rms_displacement_by_axis_at_298_K_Å": {"K": {"a": 0.168, "b": 0.159, "c": 0.14}, "As": {"a": 0.139, "b": 0.123, "c": 0.112}, "O": {"a": 0.143, "b": 0.144, "c": 0.13}, "F": {"a": 0.191, "b": 0.169, "c": 0.15}}}, "structure": {"cell": {"a": 5.148, "b": 5.732, "c": 14.287, "beta": 109.79}, "sites": [["K", "4e", 0.1566, 0.1315, 0.1504], ["As", "4e", 0.4808, 0.1207, 0.418], ["O", "4e", 0.3111, 0.1112, 0.5088], ["F", "4e", 0.2455, 0.5789, 0.8367], ["F", "4e", 0.2845, 0.6585, 0.52], ["F", "4e", 0.2681, 0.157, 0.8481], ["F", "4e", 0.3426, 0.6116, 0.1684]], "relaxed_in": "r²SCAN", "starting_structure": "a measured one from the Crystallography Open Database"}, "ground_state": {"method": "r²SCAN", "program": "dft", "energy_above_hull_meV_per_atom": 0, "magnetic_order": "none"}, "notes_on_the_results": {"notes": ["The optical frequencies at Γ are without the shift of the longitudinal modes, which takes none above the highest.", "The zone's boundary is listed only where a wave doubles the cell. The softest mode there has 37% of its kinetic energy on F, 37% on As and 18% on K, and moves the atoms mostly along a."]}, "run_times": {"this_property": ["r²SCAN single point (28 atoms, 32 k-points): 27 s on 4 vCPUs (Intel Xeon).", "r²SCAN single point, 189 runs: from 8 s (28 atoms, 32 k-points) to 28 s (56 atoms, 16 k-points) on 16 vCPUs, summing to 50 min.", "r²SCAN DFPT permittivity and Born charges with their ground state (28 atoms, 24 k-points, further k-points of its own for the field's response): 24 s on 16 vCPUs (AMD EPYC).", "phonopy, phonon spectrum and thermal properties from given force constants (28 atoms): 20 s on 4 vCPUs (Intel Xeon).", "phonopy, phonon density of states from given force constants (28 atoms): 3 s on 4 vCPUs (AMD EPYC).", "phonopy, phonon dispersion from given force constants (28 atoms): 2 s on 4 vCPUs (Intel Xeon).", "Together these used 14 vCPU-hours."]}}